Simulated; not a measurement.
{"formula": "Ni20Sn3B6", "space_group": "Fm-3m", "property": "Mössbauer parameters", "of": {"nucleus": "119Sn"}, "method": {"name": "r²SCAN", "program": "dft", "known_error": "In our tests its isomer shifts missed 27 measured ones by 0.12 mm/s on average, and its splittings were typically a quarter off, and too large for tin(II)."}, "notes": ["The parameters are for atoms at rest. Velocities are for the γ ray of 23.87 keV. A site's number counts its element's sites in the structure's order.", "The isomer shift is against CaSnO₃ or SnO₂, from the density at the nucleus by a straight line that is fitted to the measured shifts of 27 sites. How well it ranks similar crystals hasn't been tested.", "The values leave out spin–orbit coupling."], "values": {"sites": {"Sn1": {"isomer_shift_mm_per_s": 1.05, "quadrupole_splitting_mm_per_s": 0}, "Sn2": {"isomer_shift_mm_per_s": 1.23, "quadrupole_splitting_mm_per_s": 0}}, "mean_isomer_shift_mm_per_s": 1.17}, "structure": {"cell": {"a": 10.579}, "sites": [["Ni", "32f", 0.3855, 0.3855, 0.3855], ["Ni", "48h", 0, 0.1707, 0.1707], ["Sn", "4a", 0, 0, 0], ["Sn", "8c", 0.25, 0.25, 0.25], ["B", "24e", 0.2754, 0, 0]], "relaxed_in": "r²SCAN", "starting_structure": "a measured one from the Crystallography Open Database"}, "ground_state": {"method": "r²SCAN", "program": "dft", "energy_above_hull_meV_per_atom": 11, "magnetic_order": "none"}, "notes_on_the_results": {"notes": ["By Löwdin's projections, Sn1's valence shell holds 1.27 s and 2.94 p electrons; Sn2's valence shell holds 1.40 s and 3.09 p electrons. These counts move charge from anions to cations, so they compare only between sites with like neighbours, and to about 0.03 electron. In a few test crystals an s electron was worth about +3.6 mm/s of shift, and a p electron −0.4."]}, "run_times": {"this_property": ["r²SCAN single point with electric field gradients (29 atoms, 7×7×7 k-mesh): 16 s on 16 vCPUs (AMD EPYC).", "r²SCAN single point with electric field gradients (29 atoms, 6×6×6 k-mesh): 31 s on 4 vCPUs (AMD EPYC).", "r²SCAN single point (29 atoms, 7×7×7 k-mesh): 12 s on 16 vCPUs (AMD EPYC).", "Together these used 9.5 vCPU-minutes."]}}